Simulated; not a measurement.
{"material": "amorphous SiO₂/largely crystalline HfO₂ with an oxide layer of 75% Th and 25% Mo", "family": "dipole layers between amorphous silica and largely crystalline hafnia", "design": {"dopant": "Mo", "codopant": "Th", "share": 75}, "added_cations_1e14_per_cm2": {"Mo": 1.81, "Th": 5.44}, "method": "Learned potentials made this structure. NEP89 quenched the two films, and PET-MAD relaxed them, and then, with every mass set to 25 u, melted the middle of the stack at 5000 K, held it at 3200 K for 4.5 ps, cooled it to 1400 K in 9 ps and then to 100 K, and relaxed it. r²SCAN at 500 eV (PAW, Γ point, dipole correction) then relaxed it for up to 12 steps, towards 0.12 eV/Å. Atoms tagged 0 stayed where the potentials put them, and those tagged 2 moved as one body. The undoped stacks' and crystalline oxides' values were calculated beforehand in the DFT code, with the same PAW files. A threshold shift is the vacuum step of a blank, which is the same stack with a layer of HfO₂, less this stack's.", "check_against_measurements": "This method missed its check: for six elements, differences between mean shifts were 0.32 V off, where 0.25 was allowed and predicting no change gives 0.44. That supports a large change's direction, and not its size. The other quantities are unchecked. No measured shift was compared for Mo. No measured shift was compared for Th.", "limits": "There is no silicon channel, gate metal or fixed charge, and the layer was put at the interface by hand. The potentials have no explicit long-range electrostatics. PET-MAD's energies favour large dipoles more than r²SCAN's do, so it probably exaggerates differences between layers. The slab's free faces can set its gap. The melt's height is fixed by an assumed volume for each oxide, which the added thickness mostly repeats.", "note": "This is one small glass. Its step scatters from glass to glass by 0.6 to 1.2 V, depending on the layer, so only the mean of many is a prediction. A state's shares are as the DFT code divides it among the atoms, and another division would give other shares.", "zero_of_the_shifts": "The blank only adds HfO₂ to HfO₂, which should shift nothing, yet its vacuum step lies 0.26 ± 0.05 V from that of the stack with no layer, for an unknown cause. So the zero of these shifts is unsure by about that much, and those from the blank were mostly more negative than the measured ones.", "threshold_shift_of_all_cells_V": {"mean": -0.302, "standard_error": 0.068, "cells": 125, "mean_from_the_stack_with_no_layer": -0.033}, "r2SCAN": {"vacuum_step_hafnia_less_silica_eV": 0.407, "slab_gap_eV": 2.442, "highest_filled_state_shares": {"O": 0.95, "Si": 0.0, "Hf": 0.05, "Th": 0.0, "Mo": 0.0}, "lowest_empty_state_shares": {"O": 0.4, "Si": 0.01, "Hf": 0.0, "Th": 0.04, "Mo": 0.55}, "threshold_shift_V": -1.796, "largest_force_left_eV_per_angstrom": 0.092, "dopants": {"Mo": {"effective_coordination_number": 3.94, "oxygen_bond_angstrom": 1.765, "share_of_its_oxygens_on_Si": 0.12, "share_of_its_oxygens_on_Hf": 0.12}, "Th": {"effective_coordination_number": 5.36, "oxygen_bond_angstrom": 2.326, "share_of_its_oxygens_on_Si": 0.2, "share_of_its_oxygens_on_Hf": 0.67}}, "Si_O_Si_bridges": 42, "oxygens_on_one_Si": 11, "O_O_bonds": 0}, "structure_from_the_learned_potentials": {"cell_angstrom": [10.5, 10.5, 30.0], "elements": "O O O Si O O Si Si O O O O O O Si O O Si Si O O O Si O O Si Si Si Si O O O Si Si O O O O O O O O O Si O Si O O O O O O Si Si Si O Si O Si O Si O O Si O Si Si O O O O O O O Hf O O O Hf O O O Hf O O O O Hf Hf Hf O Hf Hf Hf O Hf Hf O Hf O Hf Hf O O O Hf Hf O O O O O Hf O O O Hf O O O Hf Hf O Hf O Hf Hf O O O O O O O O O Hf O O O O O O O O Th Mo O O O O Th O O Th O Th O O O O O O Th O Mo O Th O O", "tags": "00101011101100111000011000001111010101111000110011001100011111110000110021212221121112122211212111211121221221111212221222212111111222112222121211111111111111111111111111", "positions_angstrom": [[1.993, 1.491, 8.839], [4.124, 2.274, 7.442], [3.076, 6.832, 11.64], [9.264, 4.665, 5.918], [8.728, 9.33, 10.175], [5.684, 2.677, 5.411], [4.917, 8.91, 9.11], [4.674, 4.057, 10.785], [7.961, 1.336, 10.061], [8.797, 4.752, 7.472], [10.029, 7.18, 13.618], [0.402, 5.679, 9.553], [2.145, 7.383, 7.902], [10.11, 0.345, 8.594], [6.085, 6.19, 9.258], [1.84, 7.388, 15.079], [3.657, 3.45, 9.675], [0.971, 0.713, 7.831], [4.201, 2.12, 5.836], [4.209, 0.537, 5.474], [8.827, 8.846, 5.927], [3.581, 8.915, 10.038], [8.616, 0.096, 9.179], [0.707, 1.694, 6.549], [6.186, 9.282, 5.907], [2.077, 8.446, 6.669], [9.853, 7.606, 6.237], [4.667, 9.713, 6.295], [4.948, 2.581, 17.576], [3.074, 1.188, 12.403], [7.639, 9.03, 14.669], [6.56, 4.832, 8.517], [0.854, 7.152, 8.867], [8.672, 6.75, 12.848], [7.365, 2.613, 7.541], [1.402, 8.678, 17.355], [4.688, 10.034, 7.883], [5.214, 7.386, 8.529], [4.072, 5.979, 14.09], [1.113, 8.056, 10.168], [1.552, 5.488, 13.299], [10.065, 7.369, 7.863], [2.804, 2.816, 5.263], [7.881, 3.848, 8.459], [6.054, 3.111, 10.887], [7.633, 2.651, 10.997], [1.689, 9.894, 7.274], [1.978, 3.761, 7.54], [9.185, 5.752, 11.637], [7.425, 6.953, 9.771], [3.549, 8.567, 5.994], [7.71, 10.076, 7.931], [3.112, 5.674, 12.802], [10.065, 4.834, 10.661], [2.926, 2.761, 8.409], [8.186, 3.61, 5.244], [1.425, 3.113, 6.155], [6.127, 9.172, 10.202], [0.737, 6.416, 14.466], [7.801, 7.959, 12.129], [7.508, 8.36, 10.585], [8.28, 2.851, 12.408], [3.953, 6.863, 18.664], [2.504, 8.185, 10.989], [9.304, 6.249, 5.501], [7.235, 2.443, 5.919], [7.643, 9.903, 6.32], [7.726, 0.898, 5.628], [8.592, 3.786, 9.941], [0.375, 3.655, 11.314], [0.268, 4.088, 5.584], [0.856, 7.983, 5.686], [8.349, 4.868, 24.703], [9.617, 8.409, 21.089], [1.805, 3.116, 24.327], [2.05, 0.17, 14.73], [8.347, 1.369, 24.699], [0.334, 10.117, 22.942], [9.72, 8.366, 23.228], [1.831, 1.413, 20.992], [7.097, 8.607, 20.503], [0.332, 3.118, 22.94], [2.604, 7.063, 17.003], [9.297, 2.69, 18.82], [9.106, 4.881, 20.983], [3.056, 10.124, 22.744], [4.256, 8.327, 20.993], [1.806, 10.117, 24.329], [1.806, 6.615, 24.323], [7.056, 6.616, 24.331], [5.056, 4.194, 17.208], [3.156, 2.964, 20.586], [4.472, 8.368, 23.225], [3.024, 10.172, 20.621], [3.1, 8.368, 24.695], [8.351, 10.099, 20.709], [8.336, 6.796, 20.525], [9.784, 0.32, 13.449], [7.053, 3.116, 24.328], [5.634, 3.799, 14.555], [8.207, 3.078, 20.532], [3.82, 3.942, 15.365], [0.657, 1.367, 24.755], [6.744, 3.834, 19.556], [3.1, 4.866, 24.693], [9.72, 1.367, 23.228], [0.456, 1.589, 19.534], [5.909, 8.37, 24.756], [5.582, 3.115, 22.937], [1.762, 8.334, 20.599], [9.555, 1.421, 21.143], [1.091, 1.942, 17.501], [7.94, 0.871, 17.944], [3.058, 6.618, 22.739], [3.995, 2.064, 16.327], [5.584, 6.618, 22.941], [4.467, 1.366, 23.228], [0.659, 4.869, 24.753], [1.466, 6.456, 18.765], [8.308, 10.117, 22.744], [7.055, 10.117, 24.327], [9.718, 4.867, 23.228], [8.35, 8.367, 24.701], [6.753, 5.025, 17.938], [0.659, 8.364, 24.754], [3.026, 6.724, 20.433], [0.389, 8.371, 19.116], [7.302, 1.1, 19.889], [7.297, 1.32, 14.476], [6.318, 6.704, 16.713], [6.745, 6.414, 19.376], [8.306, 6.617, 22.745], [0.334, 6.616, 22.934], [5.908, 4.866, 24.752], [1.387, 3.501, 19.565], [4.294, 1.283, 21.176], [4.471, 4.866, 23.223], [5.906, 1.366, 24.754], [3.053, 3.112, 22.74], [3.099, 1.368, 24.703], [3.81, 4.883, 20.999], [8.304, 3.12, 22.743], [4.006, 10.064, 18.797], [5.586, 10.118, 22.935], [2.526, 5.014, 16.61], [5.731, 7.597, 14.902], [3.035, 10.243, 13.333], [9.5, 10.237, 19.018], [9.206, 0.428, 16.282], [3.733, 4.315, 12.094], [9.866, 2.972, 14.774], [5.64, 8.402, 18.679], [7.6, 6.041, 13.831], [8.305, 4.431, 16.871], [0.686, 2.454, 13.25], [4.023, 2.396, 18.855], [2.539, 0.248, 17.152], [5.184, 5.571, 10.451], [2.078, 9.104, 12.26], [6.983, 9.742, 17.58], [4.165, 8.332, 16.386], [2.371, 3.089, 14.379], [1.505, 10.374, 19.161], [0.39, 4.312, 17.519], [4.611, 9.564, 13.706], [8.515, 0.095, 14.671], [6.448, 2.047, 17.364], [7.755, 3.778, 14.662], [0.067, 5.505, 15.626], [9.391, 7.045, 18.885]]}, "structure_after_r2SCAN": {"cell_angstrom": [10.5, 10.5, 30.0], "elements": "O O O Si O O Si Si O O O O O O Si O O Si Si O O O Si O O Si Si Si Si O O O Si Si O O O O O O O O O Si O Si O O O O O O Si Si Si O Si O Si O Si O O Si O Si Si O O O O O O O Hf O O O Hf O O O Hf O O O O Hf Hf Hf O Hf Hf Hf O Hf Hf O Hf O Hf Hf O O O Hf Hf O O O O O Hf O O O Hf O O O Hf Hf O Hf O Hf Hf O O O O O O O O O Hf O O O O O O O O Th Mo O O O O Th O O Th O Th O O O O O O Th O Mo O Th O O", "tags": "00101011101100111000011000001111010101111000110011001100011111110000110021212221121112122211212111211121221221111212221222212111111222112222121211111111111111111111111111", "positions_angstrom": [[1.993, 1.491, 8.839], [4.124, 2.274, 7.442], [3.102, 6.893, 11.626], [9.264, 4.665, 5.918], [8.744, 9.302, 10.15], [5.684, 2.677, 5.411], [4.932, 8.888, 9.087], [4.7, 4.072, 10.754], [7.96, 1.313, 10.063], [8.797, 4.752, 7.472], [10.107, 7.244, 13.47], [0.454, 5.663, 9.505], [2.145, 7.383, 7.902], [10.11, 0.345, 8.594], [6.102, 6.19, 9.199], [1.925, 7.45, 14.906], [3.681, 3.458, 9.645], [0.971, 0.713, 7.831], [4.201, 2.12, 5.836], [4.209, 0.537, 5.474], [8.827, 8.846, 5.927], [3.582, 8.896, 9.965], [8.619, 0.088, 9.186], [0.707, 1.694, 6.549], [6.186, 9.282, 5.907], [2.077, 8.446, 6.669], [9.853, 7.606, 6.237], [4.667, 9.713, 6.295], [5.099, 2.576, 17.387], [3.46, 1.225, 12.263], [7.848, 8.988, 14.506], [6.553, 4.827, 8.454], [0.854, 7.152, 8.867], [8.741, 6.724, 12.79], [7.365, 2.613, 7.541], [1.554, 8.709, 17.202], [4.688, 10.034, 7.883], [5.237, 7.384, 8.458], [4.107, 5.969, 14.025], [1.107, 8.056, 10.165], [1.561, 5.491, 13.204], [10.065, 7.369, 7.863], [2.804, 2.816, 5.263], [7.881, 3.848, 8.459], [6.074, 3.123, 10.842], [7.65, 2.654, 10.982], [1.689, 9.894, 7.274], [1.978, 3.761, 7.54], [9.248, 5.717, 11.576], [7.46, 6.945, 9.67], [3.549, 8.567, 5.994], [7.71, 10.076, 7.931], [3.127, 5.705, 12.759], [10.157, 4.812, 10.637], [2.926, 2.761, 8.409], [8.186, 3.61, 5.244], [1.425, 3.113, 6.155], [6.139, 9.132, 10.178], [0.79, 6.482, 14.358], [7.798, 7.873, 12.059], [7.527, 8.32, 10.537], [8.328, 2.869, 12.367], [4.096, 6.862, 18.478], [2.508, 8.228, 10.969], [9.304, 6.249, 5.501], [7.235, 2.443, 5.919], [7.643, 9.903, 6.32], [7.726, 0.898, 5.628], [8.591, 3.755, 9.914], [0.453, 3.594, 11.202], [0.268, 4.088, 5.584], [0.856, 7.983, 5.686], [8.499, 4.873, 24.508], [9.784, 8.421, 20.888], [1.954, 3.12, 24.132], [2.276, 0.283, 14.556], [8.496, 1.373, 24.503], [0.483, 10.121, 22.746], [9.869, 8.37, 23.033], [1.981, 1.439, 20.818], [7.27, 8.617, 20.295], [0.481, 3.122, 22.744], [2.722, 7.101, 16.833], [9.43, 2.718, 18.649], [9.237, 4.872, 20.77], [3.206, 10.128, 22.548], [4.413, 8.323, 20.796], [1.955, 10.121, 24.134], [1.955, 6.619, 24.128], [7.206, 6.62, 24.136], [5.109, 4.205, 17.109], [3.319, 2.964, 20.388], [4.621, 8.373, 23.03], [3.151, 10.181, 20.442], [3.249, 8.373, 24.5], [8.52, 10.106, 20.521], [8.497, 6.794, 20.343], [9.942, 0.361, 13.323], [7.202, 3.12, 24.132], [5.748, 3.896, 14.453], [8.329, 3.073, 20.353], [3.929, 3.998, 15.253], [0.806, 1.372, 24.56], [6.822, 3.787, 19.421], [3.249, 4.87, 24.498], [9.869, 1.371, 23.032], [0.606, 1.635, 19.357], [6.058, 8.374, 24.56], [5.731, 3.12, 22.742], [1.916, 8.352, 20.427], [9.696, 1.418, 20.942], [1.228, 1.974, 17.332], [8.044, 0.839, 17.752], [3.208, 6.622, 22.544], [4.183, 2.053, 16.118], [5.734, 6.622, 22.746], [4.616, 1.37, 23.032], [0.808, 4.874, 24.558], [1.606, 6.483, 18.608], [8.457, 10.121, 22.549], [7.204, 10.121, 24.132], [9.867, 4.871, 23.033], [8.499, 8.371, 24.506], [6.826, 5.023, 17.838], [0.808, 8.368, 24.559], [3.162, 6.725, 20.247], [0.528, 8.381, 18.956], [7.436, 1.076, 19.681], [7.404, 1.27, 14.337], [6.436, 6.702, 16.621], [6.876, 6.39, 19.27], [8.456, 6.621, 22.55], [0.484, 6.62, 22.738], [6.057, 4.871, 24.557], [1.546, 3.523, 19.396], [4.447, 1.284, 20.974], [4.62, 4.871, 23.028], [6.055, 1.37, 24.559], [3.202, 3.116, 22.545], [3.248, 1.372, 24.508], [3.956, 4.883, 20.793], [8.453, 3.124, 22.548], [4.117, 10.017, 18.617], [5.735, 10.122, 22.74], [2.601, 5.06, 16.441], [5.892, 7.599, 14.803], [3.282, 10.301, 13.191], [9.607, 10.209, 18.791], [9.348, 0.453, 16.122], [3.739, 4.355, 12.026], [10.02, 3.044, 14.716], [5.767, 8.399, 18.561], [7.724, 5.992, 13.794], [8.409, 4.473, 16.804], [0.812, 2.43, 13.207], [4.13, 2.301, 18.627], [2.687, 0.305, 17.011], [5.214, 5.585, 10.402], [2.159, 9.273, 12.15], [7.007, 9.794, 17.312], [4.296, 8.31, 16.197], [2.509, 3.115, 14.248], [1.618, 10.404, 19.001], [0.463, 4.375, 17.403], [4.808, 9.494, 13.53], [8.657, 0.078, 14.529], [6.639, 2.151, 17.125], [7.853, 3.717, 14.656], [0.108, 5.626, 15.531], [9.553, 7.016, 18.707]]}, "run_times": ["melt and quench of 2 cells with the learned potential PET-MAD, 64 runs (170 atoms): 2,316 to 6,025 s each on 4 vCPUs (AMD EPYC, Intel Xeon).", "r²SCAN relaxation, 127 runs (170 atoms): 137 to 1,621 s each on 16 vCPUs (AMD EPYC, Intel Xeon).", "HSE06 single point, 4 runs (170 atoms): 528 to 2,302 s each on 16 vCPUs (AMD EPYC, Intel Xeon)."]}